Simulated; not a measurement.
{"formula": "V4Cr2Al3C3", "space_group": "C2/c", "property": "relaxed structure and formation energy", "method": {"name": "r²SCAN", "program": "dft", "known_error": "On magnetic metals in our tests, it missed measured formation enthalpies by 0.08 eV per atom and volumes by 2% on average. Its competing phases and elements may have used any of our builds. Put on one zero, their energies agreed within 0.13 meV per atom in nine of ten, but about one magnetic run in fifty ended in another state."}, "notes": ["A learned potential took the relaxation's first steps, and DFT finished it. No distortion of lower symmetry was looked for, except any that an order of spins or orbitals brings, so the crystal may be unstable against one.", "The hull is built from a list of measured and predicted phases of these elements, in the same method. Most of those were relaxed by a learned potential and then loosely by DFT, which in a few left the potential's cell as it was.", "In our tests the cohesive energies of 22 transition metals missed by 0.4 eV per atom on average, and a compound carries its elements' errors in proportion.", "The states at the Fermi level are averaged over about 0.1 eV.", "A label such as V1 counts that element's sites, in the structure's order.", "The formation energy is relative to bcc V, antiferromagnetic bcc Cr, fcc Al and graphite.", "Our list of phases has no other structure of this formula, so none was compared.", "r²SCAN puts the magnetic metals Cr, Fe and Co too low in energy beside many of their compounds, so one that has been made can seem unstable, most of all where that element is among its competing phases. In our tests, the formation energies of CoSb, Co₂P, Zr₂Co, HfCo₂, FeGe, FeSi and Cr₃Si lay about 0.1 to 0.2 eV per atom above measured ones, but those of Pt's alloys with Cr or Fe (CrPt₃, FePt, FePt₃ and Fe₃Pt) lay about as far below.", "r²SCAN can give a metal moments that are too large, or that the real one lacks, and can choose the wrong order."], "values": {"formation_energy_eV_per_atom": -0.433, "energy_above_hull_meV_per_atom": 58, "cohesive_energy_eV_per_atom": 5.37, "band_gap_eV": 0.0, "states_at_fermi_level_per_eV_per_atom": 0.44, "unenhanced_sommerfeld_coefficient_mJ_per_K2_per_mol_of_atoms": 1.05, "density_g_per_cm3": 5.04, "volume_Å3_per_atom": 11.67, "magnetic_order": "antiferromagnetic", "kind_of_order_is_decided_in_this_method": true, "net_moment_μB_per_formula_unit": 0.0, "dimensions_of_bonding": 3, "is_polar": false, "nearest_neighbours_Å": {"Cr–C": 2.0, "V–C": 2.0, "Cr–Al": 2.67}, "neighbours": {"V1 and V2": "3 C at 2.00 Å, 3 Al at 2.71 to 2.72 Å, 4 Cr at 2.77 to 2.89 Å and 5 V at 2.78 to 2.89 Å", "Cr": "3 C (2 at 2.00 and 1 at 2.01 Å), 3 Al (1 at 2.67 and 2 at 2.68 Å), 1 Cr at 2.76 Å and 8 V (2 at 2.77, 2 at 2.87 and 4 at 2.89 Å)", "Al1 and Al2": "2 Cr at 2.67 to 2.68 Å, 4 V at 2.71 to 2.72 Å and 6 Al at 2.80 to 2.93 Å [anticuboctahedron]", "C1": "4 V at 2.00 Å and 2 Cr at 2.01 Å [CV₄Cr₂ octahedron]", "C2": "2 Cr at 2.00 Å and 4 V at 2.00 Å [CCr₂V₄ octahedron]"}, "lowest_mixture_of_other_formulas": [{"formula": "V12Al3C8", "space_group": "P6_3/mcm", "share_of_atoms": 0.489, "formation_energy_eV_per_atom": -0.636, "structure_is_from": "the Materials Project"}, {"formula": "CrAl", "space_group": "Pm-3m", "share_of_atoms": 0.333, "formation_energy_eV_per_atom": -0.232, "structure_is_by_analogy": true}, {"formula": "V6C5", "space_group": "P3_112", "share_of_atoms": 0.144, "formation_energy_eV_per_atom": -0.662, "structure_is_from": "the Materials Project"}, {"formula": "Al4C3", "space_group": "R-3m", "share_of_atoms": 0.034, "formation_energy_eV_per_atom": -0.22, "structure_is_from": "the Materials Project"}], "energy_above_that_mixture_meV_per_atom": 58}, "structure": {"cell": {"a": 8.657, "b": 4.993, "c": 13.28, "beta": 102.57}, "sites": [["V", "8f", 0.1119, 0.0851, 0.0856], ["V", "8f", 0.2219, 0.0829, 0.4143], ["Cr", "8f", 0.0539, 0.4171, 0.9147], ["Al", "4e", 0, 0.9085, 0.25], ["Al", "8f", 0.1619, 0.4221, 0.25], ["C", "4c", 0.25, 0.25, 0], ["C", "8f", 0.0836, 0.2493, 0.5001]], "relaxed_in": "r²SCAN", "before_relaxation": {"source": "a calculated one from the Open Quantum Materials Database", "space_group": "C2/c", "cell": {"a": 8.673, "b": 5.006, "c": 13.208, "beta": 102.66}, "sites": [["V", "8f", 0.1123, 0.0837, 0.0865], ["V", "8f", 0.2213, 0.0831, 0.4135], ["Cr", "8f", 0.0556, 0.417, 0.9178], ["Al", "4e", 0, 0.9032, 0.25], ["Al", "8f", 0.1597, 0.4242, 0.2501], ["C", "4c", 0.25, 0.25, 0], ["C", "8f", 0.0829, 0.2511, 0.5]]}}, "notes_on_the_results": {"notes": ["Through its 3 C, each V shares edges with 2 V and 1 Cr, and corners with 5 V (V–C–V 92 to 180°) and 4 Cr. Through its 3 C, Cr shares edges with 2 V and 1 Cr, and corners with 8 V and 1 Cr (Cr–C–Cr 180°). That count leaves out Al."]}, "run_times": {"relaxation_and_ground_state": ["The learned potential PET-OMat, first guess at the structure, which DFT may not use (24 atoms): 11 s on 4 vCPUs (AMD EPYC).", "r²SCAN single point (24 atoms, 36 k-points, spin-polarised): 32 s on 4 vCPUs (AMD EPYC).", "r²SCAN single point, 19 runs: from 11 s (24 atoms, 192 k-points, light settings) to 1.8 min (24 atoms, 192 k-points, spin-polarised, light settings) on 16 vCPUs (AMD EPYC), summing to 16 min.", "r²SCAN relaxation, 4 runs: from 24 s (24 atoms, 160 k-points, 6 steps) to 90 s (48 atoms, 96 k-points, spin-polarised, 5 steps) on 16 vCPUs (AMD EPYC), summing to 3.9 min.", "r²SCAN single point (48 atoms, 96 k-points, spin-polarised, light settings): 2.1 min on 16 vCPUs (AMD EPYC).", "r²SCAN single point with band energies (48 atoms, 176 k-points, bands at 232 k-points, spin-polarised): 4.7 min on 16 vCPUs (AMD EPYC).", "Together these used 7.0 vCPU-hours."]}}